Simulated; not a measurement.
{"material": "amorphous Si₅₈N₄₂ at 2.800 g/cm³", "family": "covalent amorphous films", "design": {"base": "Si", "second": "N", "second_percent": 42, "third": null, "third_percent": 0, "fourth": null, "fourth_percent": 0, "packing": 101}, "nominal_atomic_percent": {"N": 42.0, "Si": 58.0}, "method": "One cell of this glass, which learned potentials quenched from the melt and DFT then relaxed. One cell's values scatter about the glass's. Springs hindered gas molecules from forming while it was hot, and where there is Si they also hinder any O from bonding to C or H. The density is an input. So fast a quench leaves far more dangling bonds than a real film has, and the composition may really crystallise or unmix. VASP then calculated the cells in r²SCAN+rVV10 at one k-point, without spin. A cell counts as relaxed if no force is over 0.15 eV/Å. A learned potential proposes how the ions follow a strain or a field, and directions in which it slides are pinned. That can leave one cell's modulus a fifth too high. The moduli are Voigt's averages, an upper bound. Neighbours are counted within 0.4 Å of the sum of their covalent radii but not across four-membered rings, and their means are over the atoms other than hydrogen. The mean bond length averages each kind of bond's median, and leaves out bonds to hydrogen. The formation energy is from the elements' crystals and molecules, whose runs had their own cutoff and k-meshes, with no correction. The electrons' responses are plain r²SCAN's. The spectrum is of independent electrons on a finer mesh, with the empty bands raised by HSE06's shift. The index is at 633 nm, from ε∞ in a finite field, with that spectrum's dispersion. A defect's absorption can pull a cell's index below √ε∞.", "check_against_measurements": {"summary": "Against measurements on deposited films, at their measured densities, this method's mean error, and its root-mean-square error in a change, were: Young's modulus 15% high and 31% (9 cases, and 4 with no value); index 31% high and 76% (10 cases, and 7 with no value); dielectric constant κ 4% low and 23% (13 cases, and 1 with no value). Over amorphous materials of all sorts, they were 1% high and 2% for 50 bond lengths, and 1% high and 13% for 53 coordination numbers. The index did no better than predicting no change. No formation energy or thermal conductivity was compared.", "properties": {"Young's modulus": {"bar": "missed, with an error in a change of 31%, against a bar of 22% and 143% for predicting no change", "least_change_taken_as_resolved": "37%"}, "dielectric constant κ": {"bar": "missed, with an error in a change of 23%, against a bar of 15% and 40% for predicting no change", "least_change_taken_as_resolved": "27%"}, "mean bond length": {"bar": "missed, with an error in a change of 2.7% among films, against a bar of 2% and 22% for predicting no change", "least_change_taken_as_resolved": "4%"}, "mean coordination number": {"bar": "missed, with an error in a change of 13% (15% among films), against a bar of 10% and 69% for predicting no change", "least_change_taken_as_resolved": "17%"}}, "failed": {"refractive index": "an error in a change of 76%, against a bar of 3.5% and 18% for predicting no change"}}, "atoms_in_the_cell": {"N": 42, "Si": 58}, "density_g_per_cm3": 2.8, "youngs_modulus_gpa": 212.99, "mean_coordination": 3.58, "mean_bond_length_angstrom": 1.929, "formation_energy_ev_per_atom": -0.658, "pressure_gpa": -2.137, "static_dielectric_constant": 11.514, "refractive_index": 2.946, "bulk_modulus_gpa": 130.663, "shear_modulus_gpa": 86.7, "electronic_dielectric_constant": 7.483, "hse06_gap_between_levels_at_gamma_ev": 1.673, "failures": [], "structure_from_the_learned_potential": {"cubic_cell_side_angstrom": 10.956, "positions_angstrom": {"N": [[5.504, 10.734, 4.857], [2.883, 3.457, 6.511], [5.288, 8.466, 6.725], [1.286, 1.935, 4.91], [2.99, 10.751, 0.856], [8.841, 5.776, 6.35], [1.736, 5.895, 7.645], [6.267, 6.11, 7.605], [1.572, 7.234, 4.888], [3.853, 9.93, 8.854], [4.41, 1.934, 8.283], [0.637, 1.235, 10.531], [0.524, 9.967, 4.438], [1.55, 3.003, 1.898], [4.381, 2.116, 1.483], [9.943, 2.801, 0.986], [2.232, 4.591, 4.059], [10.846, 3.794, 6.657], [10.933, 8.102, 7.168], [3.226, 0.39, 6.447], [5.811, 4.455, 3.179], [5.596, 6.169, 10.545], [10.239, 4.456, 3.92], [5.238, 0.348, 10.364], [0.453, 9.502, 0.103], [3.924, 6.835, 3.276], [6.351, 7.165, 2.138], [3.89, 5.995, 5.932], [1.984, 8.688, 2.365], [7.414, 1.471, 0.394], [1.488, 1.795, 7.928], [4.218, 2.356, 4.591], [4.142, 4.801, 8.557], [6.322, 6.499, 4.837], [5.582, 3.312, 10.399], [3.025, 0.251, 3.592], [0.683, 0.446, 2.209], [2.813, 2.883, 10.245], [4.395, 8.532, 0.64], [6.328, 10.909, 7.547], [2.698, 8.489, 7.102], [0.325, 3.859, 9.408]], "Si": [[0.152, 7.807, 10.639], [8.976, 7.385, 9.645], [2.137, 6.887, 9.587], [7.558, 4.962, 7.474], [0.906, 8.387, 3.728], [8.085, 8.858, 5.039], [9.576, 4.196, 5.545], [2.747, 5.681, 0.568], [2.891, 6.168, 4.486], [7.726, 1.07, 7.725], [10.154, 7.46, 2.308], [1.306, 2.433, 9.512], [3.202, 4.988, 7.156], [0.081, 9.844, 7.808], [9.84, 6.793, 7.613], [6.215, 9.813, 6.167], [1.47, 7.438, 6.629], [8.501, 0.34, 2.925], [3.964, 0.548, 2.153], [5.802, 2.969, 4.142], [6.515, 4.703, 10.925], [1.331, 0.477, 3.843], [6.086, 10.749, 3.17], [5.696, 1.791, 0.298], [7.454, 3.015, 6.128], [2.413, 10.13, 7.458], [4.046, 0.618, 4.932], [4.242, 3.29, 9.364], [0.236, 4.892, 7.988], [4.131, 8.304, 8.048], [4.079, 10.031, 10.726], [0.436, 1.837, 1.215], [8.407, 2.247, 1.608], [0.838, 4.364, 2.993], [3.055, 3.26, 0.984], [9.748, 10.39, 4.678], [8.778, 9.277, 1.609], [2.659, 3.123, 4.845], [0.503, 5.759, 1.154], [10.664, 10.759, 10.045], [7.619, 9.052, 10.524], [7.27, 4.256, 2.148], [5.06, 0.355, 8.642], [5.446, 6.811, 6.234], [0.41, 2.132, 6.521], [10.238, 4.174, 10.813], [5.085, 6.253, 8.896], [5.894, 7.641, 0.496], [9.737, 0.473, 6.695], [7.032, 8.659, 2.888], [1.495, 10.059, 1.362], [5.544, 6.18, 3.318], [8.207, 0.404, 10.113], [3.065, 1.915, 7.265], [9.027, 5.542, 3.121], [8.405, 5.079, 9.732], [3.281, 7.638, 1.79], [8.054, 6.613, 4.951]]}}, "structure_relaxed_by_dft": {"cubic_cell_side_angstrom": 10.956, "positions_angstrom": {"N": [[5.487, 10.732, 4.896], [2.898, 3.457, 6.529], [5.212, 8.432, 6.746], [1.271, 1.902, 4.961], [2.986, 10.755, 0.868], [8.785, 5.673, 6.327], [1.753, 5.902, 7.688], [6.311, 6.077, 7.573], [1.665, 7.222, 4.791], [3.823, 9.902, 8.875], [4.422, 1.926, 8.313], [0.704, 1.385, 10.636], [0.537, 9.932, 4.456], [1.562, 3.046, 1.95], [4.351, 2.134, 1.495], [9.929, 2.813, 1.035], [2.237, 4.574, 4.085], [10.838, 3.748, 6.693], [10.787, 7.861, 6.748], [3.201, 0.383, 6.494], [5.84, 4.406, 3.142], [5.635, 6.165, 10.546], [10.241, 4.437, 3.964], [5.233, 0.35, 10.385], [0.422, 9.615, 0.066], [3.945, 6.774, 3.207], [6.378, 7.168, 2.125], [3.897, 5.975, 5.928], [1.992, 8.696, 2.337], [7.4, 1.465, 0.465], [1.506, 1.858, 7.98], [4.186, 2.324, 4.601], [4.186, 4.812, 8.556], [6.302, 6.488, 4.818], [5.62, 3.313, 10.419], [3.003, 0.221, 3.615], [0.682, 0.46, 2.24], [2.858, 2.948, 10.261], [4.41, 8.525, 0.623], [6.319, 10.856, 7.582], [2.604, 8.501, 7.048], [0.333, 3.907, 9.47]], "Si": [[0.239, 8.305, 9.812], [9.013, 7.412, 9.536], [2.189, 6.931, 9.396], [7.555, 4.867, 7.466], [0.92, 8.365, 3.705], [8.045, 8.843, 5.035], [9.557, 4.104, 5.575], [2.61, 5.775, 0.5], [2.94, 6.14, 4.454], [7.706, 1.047, 7.75], [10.148, 7.459, 2.351], [1.355, 2.514, 9.555], [3.217, 4.984, 7.163], [0.108, 9.95, 8.097], [9.8, 6.724, 7.471], [6.156, 9.764, 6.201], [1.407, 7.418, 6.503], [8.561, 0.283, 2.956], [3.93, 0.557, 2.175], [5.799, 2.79, 3.99], [6.567, 4.706, 10.919], [1.319, 0.453, 3.878], [6.113, 10.814, 3.228], [5.686, 1.795, 0.326], [7.427, 2.927, 6.159], [2.371, 10.124, 7.494], [4.013, 0.602, 4.965], [4.29, 3.307, 9.373], [0.215, 4.87, 8.009], [4.0, 8.209, 8.099], [4.077, 10.036, 10.742], [0.447, 1.892, 1.304], [8.4, 2.25, 1.681], [0.843, 4.393, 3.016], [3.048, 3.326, 1.009], [9.774, 10.327, 4.74], [8.832, 9.262, 1.602], [2.653, 3.104, 4.87], [0.42, 5.824, 1.244], [10.678, 0.061, 10.118], [7.663, 9.039, 10.516], [7.297, 4.291, 2.137], [5.045, 0.327, 8.662], [5.44, 6.797, 6.229], [0.412, 2.088, 6.578], [10.224, 4.212, 10.874], [5.169, 6.25, 8.879], [5.919, 7.644, 0.486], [9.748, 0.38, 6.783], [7.012, 8.692, 2.862], [1.472, 10.07, 1.353], [5.566, 6.141, 3.283], [8.208, 0.436, 10.184], [3.076, 1.923, 7.299], [9.054, 5.524, 3.143], [8.441, 5.119, 9.702], [3.273, 7.632, 1.764], [8.038, 6.581, 4.945]]}}, "run_times": ["melt and quenches on learned NEPs in LAMMPS, and an anneal on PET-MAD-S 1.6, 6 runs (100 atoms): 3,886 to 5,588 s each on 4 vCPUs (AMD EPYC).", "r²SCAN+rVV10 relaxation in VASP, 6 runs (100 atoms): 448 to 1,775 s each on 16 vCPUs (AMD EPYC, Intel Xeon).", "r²SCAN response to a field in VASP, 3 runs (100 atoms): 1,472 to 1,981 s each on 16 vCPUs (AMD EPYC).", "r²SCAN+rVV10 force constants in VASP, 3 runs (100 atoms): 628 to 820 s each on 16 vCPUs (AMD EPYC, Intel Xeon).", "r²SCAN+rVV10 elastic constants in VASP, 6 runs (100 atoms): 889 to 2,487 s each on 16 vCPUs (AMD EPYC).", "HSE06 levels in VASP, 4 runs (100 atoms): 69 to 192 s each on 16 vCPUs (AMD EPYC, Intel Xeon).", "r²SCAN optical spectrum in VASP, 4 runs (100 atoms): 334 to 538 s each on 16 vCPUs (AMD EPYC).", "r²SCAN response to a field in VASP, with no result: 89 s on 16 vCPUs (AMD EPYC)."]}